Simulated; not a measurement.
{"formula": "ScHf5Ir6", "space_group": "Immm", "property": "optical response and colour of a metal", "method": {"name": "r²SCAN", "program": "dft", "known_error": "In our tests on 21 metals, its reflectance near 633 nm missed the measured one by 4 percentage points in the median, but by 19 to 28 in copper, TiN and AuAl₂, and in an earlier test by 38 in VN."}, "notes": ["The spectrum is that of independent particles, without local fields or spin–orbit coupling. The free electrons' damping isn't calculated, but taken as 0.1 eV. The transitions between bands are smeared by 0.1 eV, and their lifetimes, which would smooth peaks and dips, are left out.", "A reflectance is a flat surface's at normal incidence, and the colour is that of its mirror reflection in daylight. They and ε are means over polarisations. The film is free-standing and has that mean ε, and the sunlight is AM1.5G. The sphere is far smaller than the wavelength, and a value for a range is a mean over photon energy.", "The lowest plasmon is taken as the first energy at which ε₁ rises through zero with an ε₂ under 2, or under 5 if that zero is sharp. The strongest peak of energy loss can lie far higher. Over 8 eV ε₁ often grazes zero, so the plasmon can be many eV wide, and another zero could have counted. Its energy hasn't been tested against measurement."], "values": {"unscreened_plasma_energy_of_free_electrons_eV": 4.37, "least_unscreened_plasma_energy_over_polarisations_eV": 3.65, "polarisation_of_plasmon_and_onset": "along b", "lowest_plasmon_eV": 18.61, "interband_onset_eV": null, "reflectance_percent": {"450 nm": 45, "550 nm": 51, "633 nm": 55, "650 nm": 55}, "permittivity_at_633_nm": {"ε1": 2.8, "ε2": 24}, "interband_ε2": {"0.5 eV": 36, "0.75 eV": 39, "1 eV": 30, "1.25 eV": 24, "1.5 eV": 22, "2 eV": 23, "3 eV": 15, "5 eV": 14}, "colour_CIELAB": {"L*": 77, "a*": 2, "b*": 6, "C*": 6}, "sunlight_absorbed_by_an_opaque_piece_percent": 44, "daylight_through_a_10_nm_film_percent": 23, "width_of_hyperbolic_range_eV": 0.0, "absorption_of_a_small_sphere_in_water_um2_per_um3": {"400 to 700 nm": 13, "700 to 1350 nm": 5.3}, "mean_interband_ε2_from_800_to_2500_nm": 30}, "structure": {"cell": {"a": 4.401, "b": 7.2, "c": 13.046}, "sites": [["Sc", "2a", 0, 0, 0], ["Hf", "2d", 0.5, 0, 0.5], ["Hf", "4i", 0, 0, 0.3246], ["Hf", "4j", 0.5, 0, 0.1552], ["Ir", "4h", 0, 0.2295, 0.5], ["Ir", "8l", 0, 0.2619, 0.1679]], "relaxed_in": "r²SCAN", "starting_structure": "a calculated one from the Alexandria database"}, "ground_state": {"method": "r²SCAN", "program": "dft", "energy_above_hull_meV_per_atom": 72, "magnetic_order": "none"}, "notes_on_the_results": {"notes": ["The free electrons' plasma energy is 4.37 eV (3.7 along a, 5.5 along b and 3.6 along c). The plasmon is given for light polarised along b, where the crystal conducts best. That polarisation's ε₁ first rises through zero at 2.25 eV, but with an ε₂ of 12 that is too damped to count as a plasmon. The lowest zero that is sharp, or has little loss, is the plasmon at 18.61 eV.", "For light polarised along b, the ε₂ of the transitions between bands is already over 1 at 0.3 eV, the lowest energy that is looked at, so no onset is given. A clear window, in which it stays under 1 just above the plasmon, is looked for only where the plasmon lies under 5 eV.", "At 633 nm, by axis, ε is 4.1 + 29i along a, −0.26 + 15i along b and 4.4 + 29i along c. Depending on the polarisation, it reflects 57% along a, 50% along b and 57% along c, a contrast of 8 points by the unrounded values.", "The absorption of a small sphere of it in water has no strong, clear peak between 0.5 and 5 eV, but rises to 35 μm² per μm³ by 5 eV. The sphere's plasmon needs ε₁ near −3.5 and a small ε₂.", "From 0.59 eV to 2.24 eV, ε₁ is negative for one polarisation and positive for another, and that is the widest of several such stretches. But to count as hyperbolic it has to be larger in size than ε₂ in both, and no such range is 0.05 eV wide. Within that stretch it comes nearest at 1.50 eV, where ε is 8.2 + 26i along a, −6.5 + 18i along b and 9.0 + 24i along c."]}, "run_times": {"this_property": ["r²SCAN single point with independent-particle optics (12 atoms, 300 k-points, 150-point k-mesh for the optics, 246 bands, k·p interpolation between the k-points): 5.5 min on 4 vCPUs (Intel Xeon)."]}}